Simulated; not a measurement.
{"formula": "AgMn2Br6", "space_group": "P-31m", "property": "magnetic ground state among collinear orders", "method": {"name": "r²SCAN+U+rVV10 (U = 1.7 eV on Mn)", "program": "dft", "known_error": "On oxides and halides with a U in our tests, it told rightly whether a magnet has a net moment or is an antiferromagnet in 158 of 184, missed measured ordered moments by 0.3 μB on average, and gave an order to 10 of 11 that really have none. Its competing phases and elements may have used any of our builds. Put on one zero, their energies agreed within 0.13 meV per atom in nine of ten, but about one magnetic run in fifty ended in another state."}, "notes": ["The moments are spins alone, and a site's is that within a sphere whose radius is about 0.4 of its atom's shortest bond.", "The polarisation is averaged over about 0.1 eV."], "caution": "Some of these results are doubtful; see the notes after them.", "values": {"magnetic_order": "ferromagnetic", "kind_of_order_is_decided_in_this_method": true, "net_moment_μB_per_formula_unit": 9.0, "magnetisation_T": 0.45, "site_moments_μB": {"Ag": -0.16, "Mn": 4.43, "Br": -0.03}, "spin_polarisation_at_fermi_level_percent": 100, "whole_band_gap_of_the_insulating_spin_eV": 3.5, "list_of_orders": [{"order": "parallel spins", "energy_meV_per_magnetic_atom": 0}, {"order": "spins opposed in 1/3 of the Mn–Mn pairs at 3.84 Å and all at 6.13 Å", "energy_meV_per_magnetic_atom": 38}, {"order": "spins opposed in 2/3 of the Mn–Mn pairs at 3.84 Å and none at 6.13 Å", "energy_meV_per_magnetic_atom": 39}, {"order": "spins opposed in 1/3 of the Mn–Mn pairs at 3.84 Å and none at 6.13 Å", "energy_meV_per_magnetic_atom": 46}, {"order": "spins opposed in all of the Mn–Mn pairs at 3.84 Å and all at 6.13 Å", "energy_meV_per_magnetic_atom": 47}]}, "structure": {"cell": {"a": 6.648, "c": 6.134}, "sites": [["Ag", "1a", 0, 0, 0], ["Mn", "2d", "1/3", "2/3", 0.5], ["Br", "6k", 0.3455, 0, 0.2556]], "relaxed_in": "r²SCAN+U+rVV10 (U = 1.7 eV on Mn)", "starting_structure": "a calculated one from the Alexandria database"}, "ground_state": {"method": "r²SCAN+U+rVV10", "program": "dft", "energy_above_hull_meV_per_atom": 35}, "notes_on_the_results": {"notes": ["By their coarse meshes of k-points, the list's energies can be several meV off.", "This is the lowest state found from 14 collinear starts. The list's distances and energies, per Mn, are from rougher runs with fewer k-points, on the structure relaxed from parallel spins. With the two compared states relaxed and with the full k-points, the best other state lies 33 meV per Mn higher. The list leaves out further states, from +50 up.", "The electrons with a U may settle in several states, and this is the lowest that a search found in this cell.", "It is a half-metal, with its gap in the minority spin.", "The crystal comes out as a metal with its U, which suits insulators: a U favours moments, and an order of charges or orbitals that would open a gap can be missed."]}}